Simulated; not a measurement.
{"title": "Li dissolved in HfB₂", "series": ["Guests in HfB₂, between the sites", "Guests in HfB₂, on the Hf site", "Li in conducting borides, oxides and phosphides, between the sites", "Li in conducting borides, oxides and phosphides, on a metal's site"], "method": "Plane-wave PAW DFT in our DFT code, in a neutral periodic cell of the ideal crystal, of fixed size, at 0 K, with no zero-point energy or spin–orbit coupling. The learned potential PET-OMat-S 1.0 proposed starting structures, and gives none of the values. r²SCAN relaxed them with quicker settings: a 2×2×2 k-mesh, a smearing of 0.2 eV, coarser grids, larger cores for a host's late metals, and plane waves that fade out around 390 eV. r²SCAN's energies are single points at those structures, on a 5×5×5 mesh (interpolated from a coarser one) with that cutoff at 390 eV and a search for lower electronic and magnetic states, and are extrapolated from a smearing of 0.1 eV to none. PBEsol, RPBE and optB86b-vdW gave single points on the coarse mesh, with spin only where r²SCAN has moments and with those structures stretched to each one's own lattice, and take r²SCAN's correction for the mesh.", "definitions": "A solution energy is that of putting one guest atom in the crystal, and is positive where that costs energy. The guest comes from body-centred cubic Li. A removed host atom goes to a reservoir at either of two limits. Each is where the host meets that pure element (hexagonal close-packed Hf; α-rhombohedral B) or, if that comes first, where the other element's vacancies cost nothing. Each method has its own limits, which are named as in r²SCAN. These are outer bounds, which ignore antisites, the host's other compounds and any that the guest would form. A relaxation volume is by how much the defect would swell the crystal at a fixed shape (which the bulk modulus also assumes), from the cell's pressure. The strain energy is roughly what that swelling would take off the solution energy, and hasn't been taken off. A route's highest saddle includes the making of any vacancy, and so is its activation energy in equilibrium, along its easiest direction. Routes and sites that aren't listed aren't compared, and may be lower.", "known_errors": "These solution energies haven't been checked against measurements. Interstitials' barriers in compounds haven't been checked against measurements. In compounds, activation energies were on average 51% off the measured ones, and 9 of 10 were too high. That misses our mark for the values. In tests, a final mesh 1.6 times as dense moved 9 solution energies by 0.03 eV on average (0.9% of their size, and 0.06 eV at most). Cells of twice the size moved 15 solution energies by 0.05 eV on average (1.4% of their size, and 0.19 eV at most). VASP in our DFT code's place moved 9 solution energies by 0.01 eV on average (0.3% of their size, and 0.03 eV at most).", "doubts": ["Some of these results are doubtful; see the notes after them."], "host": {"name": "HfB₂", "structure": "AlB₂ type", "space_group": "P6/mmm (191)", "r²SCAN lattice constants, Å": [3.137, 3.137, 3.479], "r²SCAN bulk modulus, GPa": 258, "supercell": "192 sites, at least 12.55 Å from their images", "formation energy, eV per atom": {"r²SCAN": -1.07, "PBEsol": -1.08, "RPBE": -0.98, "optB86b-vdW": -1.04}, "r²SCAN mean Bader charges, e": {"Hf": 1.7, "B": -0.85}, "r²SCAN chemical potentials, in eV from the pure elements'": {"Hf-rich": {"Hf": 0.0, "B": -1.6}, "B-rich": {"Hf": -3.21, "B": 0.0}}}, "sites": {"on the Hf site": {"solution energy, eV": {"against pure Hf": {"r²SCAN": 2.56, "PBEsol": 2.89, "RPBE": 2.44, "optB86b-vdW": 2.64}, "Hf-rich": {"r²SCAN": 2.56, "PBEsol": 2.89, "RPBE": 2.44, "optB86b-vdW": 2.64}, "B-rich": {"r²SCAN": -0.65, "PBEsol": -0.34, "RPBE": -0.49, "optB86b-vdW": -0.48}}, "agreement": "r²SCAN, PBEsol, RPBE and optB86b-vdW put its value against pure Hf from 2.44 to 2.89 eV, a spread of 18% of r²SCAN's value.", "in r²SCAN": {"guest's nearest atoms' distances, Å": {"B": [2.48, 2.48, 2.48, 2.48, 2.48, 2.48, 2.48, 2.49, 2.49, 2.49, 2.49, 2.49], "Hf": [3.11, 3.11, 3.11, 3.11, 3.11, 3.12]}, "guest's Bader charge, e": 0.88, "guest's Bader volume, Å³": 3.0, "guest's moment, μB": 0.0, "relaxation volume, Å³": -2.3, "those distances in the perfect crystal, Å": {"B": [2.51, 2.51, 2.51, 2.51, 2.51, 2.51, 2.51, 2.51, 2.51, 2.51, 2.51, 2.51], "Hf": [3.14, 3.14, 3.14, 3.14, 3.14, 3.14]}, "guest's distance from the site, Å": 0.0, "largest move of a host atom, Å": 0.03, "strain energy of the fixed cell, eV": 0.0, "atoms around the guest (x y z from it, Å)": "B -1.55 0.90 -1.72; B -1.55 -0.90 -1.72; B 0.00 -1.79 -1.72; B 0.00 1.79 -1.72; B -1.55 0.90 1.72; B 1.55 -0.90 -1.72; B -1.55 -0.90 1.72; B 0.00 -1.79 1.72; B 0.00 1.79 1.72; B 1.55 0.90 -1.72; B 1.55 -0.90 1.72; B 1.55 0.90 1.72; Hf -3.11 0.00 0.00; Hf -1.55 -2.70 0.00; Hf -1.55 2.70 0.00; Hf 1.56 -2.69 0.00; Hf 1.56 2.70 0.00; Hf 3.12 0.00 0.00; Hf 0.00 0.00 -3.49; Hf 0.00 0.00 3.49"}}, "added, as an interstitial": {"solution energy, eV": {"r²SCAN": 6.67, "PBEsol": 6.62, "RPBE": 6.57, "optB86b-vdW": 6.53}, "agreement": "r²SCAN, PBEsol, RPBE and optB86b-vdW put it from 6.53 to 6.67 eV, a spread of 2% of r²SCAN's value.", "in r²SCAN": {"form": "The guest lies off the sites, 1.74 Å from the nearest.", "guest's nearest atoms' distances, Å": {"B": [1.87, 1.87, 1.87, 1.87, 1.87, 1.87], "Hf": [2.02, 2.02]}, "guest's Bader charge, e": 0.75, "guest's Bader volume, Å³": 1.8, "guest's moment, μB": 0.0, "relaxation volume, Å³": 9.5, "atoms around the guest (x y z from it, Å)": "B 0.00 -1.87 0.00; B 1.62 -0.94 0.00; B -1.62 0.94 0.00; B 0.00 1.87 0.00; B -1.62 -0.94 0.00; B 1.62 0.94 0.00; Hf 0.00 0.00 -2.02; Hf 0.00 0.00 2.02", "strain energy of the fixed cell, eV": 0.04}}}, "compared": {"Hf-rich": {"lowest of these sites": {"r²SCAN": "Hf site", "PBEsol": "Hf site", "RPBE": "Hf site", "optB86b-vdW": "Hf site"}, "each route's highest saddle over the guest on its lowest site, eV": {"as an interstitial": {"r²SCAN": 4.95, "PBEsol": 4.46, "RPBE": 4.98, "optB86b-vdW": 4.67}, "by Hf vacancies": {"r²SCAN": 10.14, "PBEsol": 10.69, "RPBE": 9.55, "optB86b-vdW": 10.14}}, "lowest of these routes": {"r²SCAN": "as an interstitial", "PBEsol": "as an interstitial", "RPBE": "as an interstitial", "optB86b-vdW": "as an interstitial"}}, "B-rich": {"lowest of these sites": {"r²SCAN": "Hf site", "PBEsol": "Hf site", "RPBE": "Hf site", "optB86b-vdW": "Hf site"}, "each route's highest saddle over the guest on its lowest site, eV": {"as an interstitial": {"r²SCAN": 8.16, "PBEsol": 7.69, "RPBE": 7.91, "optB86b-vdW": 7.8}, "by Hf vacancies": {"r²SCAN": 6.93, "PBEsol": 7.45, "RPBE": 6.61, "optB86b-vdW": 7.02}}, "lowest of these routes": {"r²SCAN": "by Hf vacancies", "PBEsol": "by Hf vacancies", "RPBE": "by Hf vacancies", "optB86b-vdW": "by Hf vacancies"}}}, "notes_on_the_results": {"doubts": ["In r²SCAN the guest and a vacancy on the Hf sites still repel by 0.59 eV when 5.43 Å apart. If that comes from the cell's size, that site's solution, binding and activation energies are off by up to as much.", "The route as an interstitial has doubts, which its own record lists.", "The route by Hf vacancies has doubts, which its own record lists."]}, "run_times": ["r²SCAN relaxation of the perfect supercell, in our DFT code (192 atoms): 156 s on 16 vCPUs (AMD EPYC).", "r²SCAN single points at the full cutoff, on the fine mesh with a search for lower electronic states, and on the coarse mesh, in our DFT code (192 atoms): 618 s on 32 vCPUs (AMD EPYC).", "single points in PBEsol, RPBE, optB86b-vdW, in our DFT code (192 atoms): 311 s on 8 vCPUs (AMD EPYC).", "relaxations of a reference crystal or molecule in each functional, in our DFT code, 8 runs (2 to 36 atoms): 8 to 49 s each on 8 vCPUs (AMD EPYC).", "a search for single sites' forms with the learned potential PET-OMat-S 1.0, which only proposes structures (192 atoms): 122 s on 4 vCPUs (Intel Xeon).", "r²SCAN relaxations of one site, in our DFT code (192 atoms): 257 s on 8 vCPUs (Intel Xeon 6975P-C).", "r²SCAN single points at the full cutoff, on the fine mesh with a search for lower electronic states, and on the coarse mesh, in our DFT code, 4 runs (192 to 193 atoms): 41 to 44 s each on one H100.", "single points in PBEsol, RPBE, optB86b-vdW, in our DFT code, 2 runs (192 to 193 atoms): 13 to 26 s each on one H100.", "a search for forms and paths with the learned potential PET-OMat-S 1.0, which only proposes structures (193 atoms): 586 s on 8 vCPUs (AMD EPYC).", "a stretch of the search for the lowest path, which is many r²SCAN relaxations and elastic bands, in our DFT code (193 atoms): 121 s on one H100."]}